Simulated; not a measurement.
{"formula": "PdNb2O6", "space_group": "C2/c", "property": "elastic stiffness", "method": {"name": "r²SCAN, from the stresses under strains of about 1% with the atoms relaxed, at 0 K", "program": "dft", "known_error": "In our tests of r²SCAN on semiconductors and insulators without moments, the bulk modulus was typically 6% from the measured one (167 crystals), and the shear modulus 4%, mostly too high (57)."}, "notes": ["The constants are the independent ones, in Voigt's notation, with x along a and y in the plane of a and b.", "The first three moduli are a polycrystal's, as Hill's means of Reuss's and Voigt's bounds, and they give the sound speeds and the Debye temperature. The hydrostatic bulk modulus is a single crystal's, in the limit of zero pressure. The minimum conductivity is Cahill's estimate of what vibrations alone would carry in the same solid fully disordered, at high temperature, and isn't the crystal's.", "An elastically stable crystal can still have unstable vibrations.", "The remaining notes are on the crystal's structure and ground state.", "In our tests on compounds of Rh, Ir, Pd, Pt or Au with oxygen or a halogen, the gap in r²SCAN was typically 30 to 50% narrower than HSE06's, which may itself be too wide."], "caution": "Some of these results are doubtful; see the notes after them.", "structure": {"cell": {"a": 17.604, "b": 4.683, "c": 5.786, "beta": 99.63}, "sites": [["Pd", "4e", 0, -0.0001, 0.25], ["Nb", "8f", 0.1712, 0.2503, 0.1371], ["O", "8f", 0.0797, 0.0278, 0.0387], ["O", "8f", 0.1405, 0.487, 0.3521], ["O", "8f", 0.2243, 0.0362, 0.8543]], "relaxed_in": "r²SCAN", "starting_structure": "a calculated one from the Open Quantum Materials Database"}, "values": {"bulk_modulus_GPa": 126, "shear_modulus_GPa": 42.9, "young_modulus_GPa": 116, "poisson_ratio": 0.35, "elastically_stable": true, "elastic_constants_GPa": {"C11": 187, "C12": 66.7, "C13": 127, "C22": 165, "C23": 93.5, "C33": 271, "C44": 62.4, "C55": 72.8, "C66": 13.7, "C15": 10.9, "C25": -4.5, "C35": 17.6, "C46": -7.7}, "density_g_per_cm3": 5.48, "hydrostatic_bulk_modulus_GPa": 120, "bulk_modulus_bounds_GPa": [120, 133], "shear_modulus_bounds_GPa": [33.7, 52.1], "universal_anisotropy_index": 2.8, "bulk_over_shear_modulus": 2.95, "young_moduli_along_x_y_z_GPa": [122, 127, 166], "linear_compressibilities_along_x_y_z_per_TPa": [3.42, 4.32, 0.62], "longitudinal_sound_speed_km_per_s": 5.79, "transverse_sound_speed_km_per_s": 2.8, "mean_sound_speed_km_per_s": 3.14, "debye_temperature_K": 397, "minimum_lattice_thermal_conductivity_W_per_m_K": 1.1}, "ground_state": {"method": "r²SCAN", "program": "dft", "energy_above_hull_meV_per_atom": 67, "magnetic_order": "none"}, "notes_on_the_results": {"notes": ["The crystal is so anisotropic that its polycrystal's shear modulus, and what follows from that, is only a rough guide."]}, "run_times": {"this_property": ["r²SCAN relaxation in a fixed cell for the elastic constants, 9 runs (18 atoms, 100 k-points): from 15 s (4 steps) to 43 s (6 steps) on 16 vCPUs (Intel Xeon), summing to 3.9 min."]}}